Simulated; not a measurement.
{"formula": "Mn2Au3Al", "space_group": "Cmmm", "property": "altermagnetism and spin splitting", "method": {"name": "r²SCAN", "program": "dft", "known_error": "Its classing of a given order agreed with a second analysis for all 137 antiferromagnets in our tests, so it is as sure as the calculated order and structure."}, "notes": ["These values belong to the calculated collinear order, which may well not be the real one, and another order would have others.", "The values leave out spin–orbit coupling.", "The remaining notes are on the crystal's structure and ground state.", "r²SCAN can give a metal moments that are too large, or that the real one lacks, and can choose the wrong order.", "r²SCAN's large moments on Mn made several metals' volumes over 5% too large in our tests."], "caution": "The crystal's structure or ground state is in some doubt; see the notes after the results.", "values": {"is_altermagnet": false, "largest_spin_moment_within_a_sphere_μB": 4.22}, "structure": {"cell": {"a": 4.443, "b": 13.379, "c": 6.58}, "sites": [["Mn", "2a", 0, 0, 0], ["Mn", "2d", 0, 0, 0.5], ["Mn", "4i", 0, 0.3338, 0], ["Au", "4l", 0, 0.5, 0.2518], ["Au", "8n", 0, 0.1703, 0.2621], ["Al", "4j", 0, 0.3385, 0.5]], "relaxed_in": "r²SCAN", "starting_structure": "a calculated one from the Alexandria database"}, "ground_state": {"method": "r²SCAN", "program": "dft", "energy_above_hull_meV_per_atom": 22, "magnetic_order": "antiferromagnetic", "kind_of_order_is_decided_in_this_method": false}, "notes_on_the_results": {"notes": ["In the calculated order, spins are opposed in half of the Mn1–Mn3 pairs at 3.14 Å and in half of the Mn3–Mn3 pairs at 3.16 Å. An element's sites are numbered as they come in the structure. The real crystal's pattern can be another.", "It isn't an altermagnet, since a translation takes one spin's atoms to the other's, which makes the two spins' bands the same at every k-point. None of the orders that were searched is one.", "The remaining notes are on the crystal's structure and ground state.", "The magnetic order is undecided, since the lowest states are too close to rank with confidence.", "In its magnetic order, a distortion strains the crystal by up to 2.4% and shifts atoms by up to 0.03 Å, which is averaged out in the structure that is given."]}}